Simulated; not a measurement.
{"formula": "SrPd4Pt2", "space_group": "I4/mmm", "property": "orbital make-up of the electronic states", "method": {"name": "r²SCAN, with Löwdin's projections of the states", "program": "our DFT code", "known_error": "In our tests on 61 crystals, our DFT code and VASP agreed within 0.05 eV on a centre and 1 point on a share nine times in ten, but another choice of orbitals often changes a share by 10 to 60% of itself, and typically moves a centre by 0.1 eV, or by 0.3 for an early metal's d and 0.7 for a metal's p."}, "notes": ["Our DFT code projects the states on free atoms' orbitals, made orthogonal by Löwdin's method, and our own script averages over energy, so counts and shares are approximate.", "A shell's centre is the mean energy of the middle 80% of its filled states, over all its element's atoms, and its marks are the means around their 10% and 90% points. Its count includes its share of the bonds, so a formally empty shell has one too.", "Energies are from the Fermi level, and states are counted down to −12 eV. A shell may have gaps between its marks, so its centre is a mean and needn't be a level. Weight in a distant band can pull a mark far out, and the centre too.", "Densities of states are of both spins, and are converged to about 5%, except beside narrow peaks and in dips. Those at the Fermi level are averaged over about 0.1 eV, so beside a steep edge they take in its tail.", "The rest of the states lies in shells that aren't named, such as most elements' outer s, or in no orbital, as between the atoms. Most metals' empty p shells aren't projected on, so their neighbours' counts and shares take in part of that weight.", "The empty d shell of Sr is projected on for the shares, and not for the counts.", "The d shell of Sr is wide enough to take in part of the neighbours' states, so its weight at the Fermi level can be too high.", "These states are calculated without spin–orbit coupling, which would split Pt 5d."], "structure": {"cell": {"a": 6.779, "c": 5.313}, "sites": [["Sr", "2a", 0, 0, 0], ["Pd", "8h", 0.2989, 0.2989, 0], ["Pt", "4d", 0, 0.5, 0.25]], "relaxed_in": "r²SCAN", "starting_structure": "a calculated one from the Alexandria database"}, "values": {"filled_shells": {"Pd 4d": {"electrons_per_atom": 9.4, "centre_eV": -2.35, "lower_mark_eV": -4.3, "upper_mark_eV": -0.6}, "Pt 5d": {"electrons_per_atom": 9.0, "centre_eV": -3.03, "lower_mark_eV": -5.0, "upper_mark_eV": -0.6}}, "states_at_the_fermi_level_per_eV_per_atom": 1.04, "mean_states_per_eV_per_atom_in_ranges_from_the_fermi_level": {"−1.5 to 0 eV": 1.57, "−0.3 to 0 eV": 1.25, "0 to 0.3 eV": 0.68, "0 to 1.5 eV": 0.4}, "shares_at_the_fermi_level_percent": {"Pd 4d": 53, "Pt 5d": 38, "Sr 4d": 2, "the rest": 7}, "states_at_the_fermi_level_per_eV_per_atom_of_its_element": {"Sr 4d": 0.13, "Pd 4d": 0.97, "Pt 5d": 1.38}}, "ground_state": {"method": "r²SCAN", "program": "our DFT code", "energy_above_hull_meV_per_atom": 71, "magnetic_order": "none"}, "notes_on_the_results": {"notes": ["Within 1.5 eV of the Fermi level the density of states, per eV and atom and averaged over about 0.1 eV, is highest (1.92) at −0.80 eV. Within 1.5 eV of the Fermi level it is lowest (0.26) at the upper end of that range."]}, "run_times": {"this_property": ["Our DFT code, r²SCAN single point with density of states, 2 runs (7 atoms, 9×9×9 k-mesh, 16×16×16 k-mesh for the density of states): 10 to 11 s each on 16 vCPUs (AMD EPYC).", "Of these, the runs added for the analysis of the shells (methods run: r²SCAN) used 2.9 vCPU-minutes.", "Of these, the runs added for the analysis of the Fermi level (methods run: r²SCAN) used 2.7 vCPU-minutes.", "A calculation may also rest on runs that weren't added for it."]}}